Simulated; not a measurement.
{"formula": "SrMgF4", "space_group": "Cmc2_1", "property": "second-order optical susceptibility", "method": {"name": "r²SCAN perturbation theory to third order, for the electrons at low frequency with the ions held", "program": "The DFT code, with our own scripts for the figures over directions", "known_error": "In our tests on 17 crystals with gaps over 1.5 eV in r²SCAN, a main entry was typically 15% from the one measured with infrared light and at worst 3 times it, in NaNO₂, and small entries were far rougher."}, "notes": ["The response has local fields but no excitons, and keeps r²SCAN's own gap, which is about 7.8 eV on its k-mesh, though a mesh can miss the band edges.", "d is half of χ⁽²⁾, in Voigt's notation with x, y and z along a, b and c. Symmetry, and Kleinman's at low frequency, gives the entries that aren't listed, and all change sign in the inverted crystal.", "A powder's d is Kurtz and Perry's root mean square over orientations, which ignores phase matching. The largest d is a size, without its sign.", "Miller's ratio is the powder's d over the cube of the mean linear susceptibility.", "The remaining notes are on the crystal's structure and ground state.", "The gap of a halide in r²SCAN is typically 25 to 35% too narrow, by our tests."], "structure": {"cell": {"a": 3.942, "b": 14.403, "c": 5.61}, "sites": [["Sr", "4a", 0, 0.1578, 0], ["Mg", "4a", 0, 0.4156, 0.0532], ["F", "4a", 0, 0.0844, 0.5743], ["F", "4a", 0, 0.2984, 0.2457], ["F", "4a", 0, 0.3384, 0.7684], ["F", "4a", 0, 0.4659, 0.3888]], "relaxed_in": "r²SCAN", "starting_structure": "a measured one from the Crystallography Open Database"}, "values": {"powder_d_pm_per_V": 0.03, "largest_d_with_pump_and_harmonic_polarised_alike_pm_per_V": 0.06, "light_polarised_for_that_d": "along c", "d_pm_per_V": {"d33": 0.06, "d31": -0.02, "d32": 0.01}, "refractive_indices_for_light_polarised": {"along a": 1.458, "along b": 1.434, "along c": 1.451}, "miller_ratio_pm_per_V": 0.022}, "ground_state": {"method": "r²SCAN", "program": "dft", "energy_above_hull_meV_per_atom": 18, "magnetic_order": "none"}, "run_times": {"this_property": ["r²SCAN DFPT Raman tensors and χ⁽²⁾ with their ground state (12 atoms, 48 k-points, 100-point k-mesh for the density and further k-points of its own for the field's response): 20 s on 16 vCPUs (AMD EPYC)."]}}